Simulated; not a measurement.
{"material": "amorphous Si₅₇Zr₂₂Mg₂₁ oxynitride with 5% N", "family": "silicate glasses and oxynitrides", "design": {"base": "Si", "second": "Mg", "second_percent": 21, "third": "Zr", "third_percent": 22, "fourth": null, "fourth_percent": 0, "nitrogen": 5}, "nominal_atomic_percent": {"Mg": 7.65, "N": 3.18, "O": 60.41, "Si": 20.75, "Zr": 8.01}, "method": "The learned potential PET-MAD-S 1.6 cooled 6 melts of about 100 atoms (starting temperature 3700 to 4300 K) at 82 to 94 K/ps, with its pressure corrected to DFT's, to 45% of their starting temperature, and then to 300 K in a few ps. r²SCAN+rVV10 then relaxed each glass's atoms and volume at 0 K. Springs kept the hot anions from pairing. So fast a quench leaves more disorder than a real glass has, and the composition may really crystallise or unmix. VASP then calculated the cells in r²SCAN+rVV10 at one k-point, without spin. A cell counts as relaxed if no force is over 0.15 eV/Å. A learned potential proposes how the ions follow a strain or a field, and directions in which it slides are pinned. That can leave one cell's modulus a fifth too high. The moduli are Voigt's averages, an upper bound. Neighbours are counted within 1.32 times the cation's usual distance to its three nearest anions, and their means are over the cations. The mean bond length averages each kind of bond's median. The formation energy is from the elements' crystals and molecules, whose runs had their own cutoff and k-meshes, with no correction. The electrons' responses are plain r²SCAN's. The spectrum is of independent electrons on a finer mesh, with the empty bands raised by HSE06's shift. Tauc's line is fitted where α is 30,000 to 200,000 per cm, and no gap is given where it ends well below the cells' lowest transitions. The index is at 633 nm, from ε∞ in a finite field, with that spectrum's dispersion.", "check_against_measurements": {"summary": "Against measurements on dense films and bulk glasses of oxides and oxynitrides, this method's mean error, and its root-mean-square error in a change, were: density 1% low and 5% (45 cases); Young's modulus 18% low and 21% (29 cases); index 1% high and 3% (34 cases); dielectric constant κ 3% low and 37% (76 cases); Tauc gap 13% low and 23% (31 cases, and 1 with no value). Over amorphous materials of all sorts, they were 1% high and 2% for 50 bond lengths, and 1% high and 13% for 53 coordination numbers. No formation energy or thermal conductivity was compared.", "properties": {"density": {"bar": "met", "least_change_taken_as_resolved": "12%"}, "Young's modulus": {"bar": "missed, with an error in a change of 21% (23% among films), against a bar of 11% and 64% for predicting no change", "least_change_taken_as_resolved": "26%"}, "refractive index": {"bar": "missed, with an error in a change of 4.1% among films, against a bar of 3.5% and 19% for predicting no change", "least_change_taken_as_resolved": "7%"}, "dielectric constant κ": {"bar": "missed, with an error in a change of 37% (45% among films), against a bar of 15% and 90% for predicting no change", "least_change_taken_as_resolved": "57%"}, "Tauc gap": {"bar": "missed, with an error in a change of 23%, against a bar of 9% and 39% for predicting no change", "least_change_taken_as_resolved": "26%"}, "mean bond length": {"bar": "missed, with an error in a change of 2.7% among films, against a bar of 2% and 22% for predicting no change", "least_change_taken_as_resolved": "4%"}, "mean coordination number": {"bar": "missed, with an error in a change of 13% (15% among films), against a bar of 10% and 69% for predicting no change", "least_change_taken_as_resolved": "17%"}}}, "density_g_per_cm3": {"mean": 3.295, "standard_error": 0.035, "cells": 6}, "youngs_modulus_gpa": {"mean": 96.028, "standard_error": 3.85, "cells": 6}, "refractive_index": {"mean": 1.728, "standard_error": 0.006, "cells": 4}, "static_dielectric_constant": {"mean": 8.724, "standard_error": 0.25, "cells": 4}, "tauc_gap_ev": {"mean": 5.294, "standard_error": 0.073, "cells": 4}, "mean_coordination": {"mean": 4.612, "standard_error": 0.014, "cells": 6}, "mean_bond_length_angstrom": {"mean": 1.861, "standard_error": 0.003, "cells": 6}, "formation_energy_ev_per_atom": {"mean": -3.008, "standard_error": 0.014, "cells": 6}, "reuss_lower_bound_on_youngs_modulus_gpa": 78.509, "neighbours": {"Mg": {"N": {"number": 0.109, "median_distance_angstrom": 2.213}, "O": {"number": 4.652, "median_distance_angstrom": 2.036}}, "N": {"Mg": {"number": 0.25, "median_distance_angstrom": 2.213}, "Si": {"number": 2.05, "median_distance_angstrom": 1.688}, "Zr": {"number": 1.0, "median_distance_angstrom": 2.182}}, "O": {"Mg": {"number": 0.591, "median_distance_angstrom": 2.036}, "Si": {"number": 1.273, "median_distance_angstrom": 1.628}, "Zr": {"number": 0.743, "median_distance_angstrom": 2.116}}, "Si": {"N": {"number": 0.328, "median_distance_angstrom": 1.688}, "O": {"number": 3.688, "median_distance_angstrom": 1.628}}, "Zr": {"N": {"number": 0.417, "median_distance_angstrom": 2.182}, "O": {"number": 5.604, "median_distance_angstrom": 2.116}}}, "spectrum": {"note": "Near and below the gap it includes the defect states that so fast a quench leaves.", "photon_energy_ev": [4.3, 4.8, 5.3, 5.8, 6.3, 6.8, 7.3, 7.8, 8.3], "epsilon_2": [0.0, 0.014, 0.06, 0.13, 0.476, 0.952, 1.569, 1.854, 2.003]}, "notes_on_the_results": {"remarks": ["HSE06's highest filled and lowest empty levels at Γ, which may be a defect's, lie 4.66, 5.15, 4.74, 5.35 eV apart in the cells. It puts the six levels on each side of the gap 1.16 eV further apart, on average, than r²SCAN does.", "Tauc's line is fitted to the cells' mean r²SCAN spectrum of independent electrons, raised by that much, where α is 30,000 to 200,000 cm⁻¹. α first reaches 10,000 cm⁻¹ at 5.20 eV and 100,000 cm⁻¹ at 6.50 eV.", "The cells' own indices are 1.728, 1.717, 1.744, 1.724, and those cells' mean density is 3.305 g/cm³."]}, "run_times": ["melt and quench on the learned potential PET-MAD-S 1.6 (with VASP's single points, to correct its pressure), 6 runs (97 to 104 atoms): 5,124 to 6,681 s each on 4 vCPUs (AMD EPYC, Intel Xeon).", "r²SCAN+rVV10 relaxation in VASP, 6 runs (97 to 104 atoms): 187 to 1,263 s each on 16 vCPUs (AMD EPYC, Intel Xeon).", "r²SCAN response to a field in VASP, 4 runs (97 to 101 atoms): 1,317 to 1,796 s each on 16 vCPUs (AMD EPYC).", "r²SCAN+rVV10 force constants in VASP, 4 runs (97 to 101 atoms): 469 to 1,037 s each on 16 vCPUs (AMD EPYC, Intel Xeon).", "r²SCAN+rVV10 elastic constants in VASP, 6 runs (97 to 104 atoms): 626 to 1,644 s each on 16 vCPUs (AMD EPYC, Intel Xeon).", "HSE06 levels in VASP, 4 runs (97 to 101 atoms): 158 to 288 s each on 16 vCPUs (AMD EPYC).", "r²SCAN optical spectrum in VASP, 4 runs (97 to 101 atoms): 516 to 849 s each on 16 vCPUs (AMD EPYC, Intel Xeon)."]}